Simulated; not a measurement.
{"material": "amorphous SiO₂/largely crystalline HfO₂ with an oxide layer of 75% Al and 25% Sn", "family": "dipole layers between amorphous silica and largely crystalline hafnia", "design": {"dopant": "Sn", "codopant": "Al", "share": 75}, "added_cations_1e14_per_cm2": {"Al": 5.44, "Sn": 1.81}, "method": "Learned potentials made this structure. NEP89 quenched the two films, and PET-MAD relaxed them, and then, with every mass set to 25 u, melted the middle of the stack at 5000 K, held it at 3200 K for 4.5 ps, cooled it to 1400 K in 9 ps and then to 100 K, and relaxed it. r²SCAN at 500 eV (PAW, Γ point, dipole correction) then relaxed it for up to 12 steps, towards 0.12 eV/Å. Atoms tagged 0 stayed where the potentials put them, and those tagged 2 moved as one body. The undoped stacks' and crystalline oxides' values were calculated beforehand in the DFT code, with the same PAW files. A threshold shift is the vacuum step of a blank, which is the same stack with a layer of HfO₂, less this stack's.", "check_against_measurements": "This method missed its check: for six elements, differences between mean shifts were 0.32 V off, where 0.25 was allowed and predicting no change gives 0.44. That supports a large change's direction, and not its size. The other quantities are unchecked. Measured with Al alone, in other stacks: +40 mV for each 10¹⁴/cm² (Suarez-Segovia et al., IEEE Electron Device Letters), and +0.12 V for 0.56 nm of its oxide (Zheng et al., IEEE Transactions on Electron Devices, 2022). No measured shift was compared for Sn.", "limits": "There is no silicon channel, gate metal or fixed charge, and the layer was put at the interface by hand. The potentials have no explicit long-range electrostatics. PET-MAD's energies favour large dipoles more than r²SCAN's do, so it probably exaggerates differences between layers. The slab's free faces can set its gap. The melt's height is fixed by an assumed volume for each oxide, which the added thickness mostly repeats.", "note": "This is one small glass. Its step scatters from glass to glass by 0.6 to 1.2 V, depending on the layer, so only the mean of many is a prediction. A state's shares are as the DFT code divides it among the atoms, and another division would give other shares.", "zero_of_the_shifts": "The blank only adds HfO₂ to HfO₂, which should shift nothing, yet its vacuum step lies 0.26 ± 0.05 V from that of the stack with no layer, for an unknown cause. So the zero of these shifts is unsure by about that much, and those from the blank were mostly more negative than the measured ones. This layer's mean shift is negative from the blank and positive from the stack with no layer, so the calculation doesn't show which way it moves a threshold.", "threshold_shift_of_all_cells_V": {"mean": -0.05, "standard_error": 0.076, "cells": 117, "mean_from_the_stack_with_no_layer": 0.253}, "r2SCAN": {"vacuum_step_hafnia_less_silica_eV": -1.155, "slab_gap_eV": 3.214, "highest_filled_state_shares": {"Si": 0.0, "O": 0.95, "Hf": 0.03, "Sn": 0.0, "Al": 0.01}, "lowest_empty_state_shares": {"Si": 0.03, "O": 0.54, "Hf": 0.07, "Sn": 0.35, "Al": 0.02}, "threshold_shift_V": -0.866, "largest_force_left_eV_per_angstrom": 0.543, "dopants": {"Al": {"effective_coordination_number": 4.24, "oxygen_bond_angstrom": 1.804, "share_of_its_oxygens_on_Si": 0.37, "share_of_its_oxygens_on_Hf": 0.47}, "Sn": {"effective_coordination_number": 5.4, "oxygen_bond_angstrom": 2.08, "share_of_its_oxygens_on_Si": 0.25, "share_of_its_oxygens_on_Hf": 0.75}}, "Si_O_Si_bridges": 44, "oxygens_on_one_Si": 8, "O_O_bonds": 0}, "structure_from_the_learned_potentials": {"cell_angstrom": [10.5, 10.5, 28.0], "elements": "Si O O Si O O Si O O O O O O O O O O O Si Si O Si O O O O Si Si O O Si O O Si Si O Si O Si Si O O O O Si Si O O O O O O O Si Si O O O Si Si Si O O Si O O O Si O O O Si O Hf Hf O Hf O O O Hf O O Hf O O O O O O Hf Hf Hf O O O O Hf O Hf Hf O O Hf Hf O O Hf O Hf Hf O Hf O Hf O Hf O O O O O Hf O O Hf O O O Hf O O O O O O O O O O O Hf O Hf Sn O Sn O O O Al Al Al O O O O O O Al O O Al Al O", "tags": "110110010111001001101111011001000100010100000111100100100011011010001010111222122112212221121211222211121221122221121111221122121121211221221112111111111111111111111", "positions_angstrom": [[3.133, 8.153, 10.112], [3.684, 6.773, 9.499], [6.627, 9.704, 5.217], [8.887, 1.94, 11.151], [7.53, 6.478, 12.141], [6.718, 4.893, 7.411], [4.509, 2.993, 8.124], [5.901, 2.895, 8.891], [7.6, 8.615, 7.508], [10.37, 9.674, 10.324], [5.22, 6.06, 11.515], [7.834, 9.424, 10.221], [5.556, 5.339, 5.073], [1.045, 4.351, 5.734], [3.876, 9.52, 9.584], [8.348, 3.036, 8.074], [1.243, 9.675, 5.348], [7.27, 4.778, 10.042], [10.432, 4.432, 12.036], [0.204, 8.68, 6.124], [3.395, 7.998, 11.723], [9.073, 9.616, 11.292], [2.83, 0.325, 12.213], [9.974, 5.968, 11.961], [4.457, 6.346, 7.193], [9.036, 0.561, 12.006], [4.209, 6.793, 12.558], [7.862, 9.688, 6.294], [9.864, 2.401, 6.037], [0.7, 4.164, 10.649], [4.021, 10.445, 8.233], [7.293, 3.114, 5.626], [2.915, 6.08, 5.1], [0.877, 2.819, 9.704], [3.371, 5.82, 8.256], [4.822, 3.277, 6.544], [7.117, 3.914, 8.654], [9.214, 3.244, 12.214], [1.555, 5.878, 5.99], [6.68, 6.106, 10.813], [3.652, 4.265, 8.673], [3.831, 10.454, 5.113], [1.917, 5.953, 7.571], [3.85, 1.557, 8.323], [6.113, 4.17, 6.072], [3.045, 1.91, 11.764], [6.696, 7.22, 9.627], [0.588, 4.312, 13.515], [5.762, 0.071, 12.808], [1.891, 1.73, 5.966], [5.171, 9.845, 7.252], [2.122, 2.053, 10.383], [8.015, 0.734, 6.782], [0.844, 2.901, 6.47], [8.936, 6.906, 12.794], [9.223, 9.119, 5.616], [2.683, 10.059, 7.398], [0.941, 3.118, 8.084], [0.165, 8.496, 9.258], [7.832, 8.226, 9.083], [2.395, 0.167, 5.911], [3.397, 5.66, 13.305], [9.172, 8.472, 12.445], [8.362, 2.306, 6.603], [1.571, 7.967, 9.786], [4.749, 7.971, 5.194], [0.517, 7.113, 5.732], [4.431, 6.442, 5.579], [9.328, 7.537, 9.267], [0.293, 8.938, 7.731], [9.979, 2.02, 9.983], [5.069, 9.499, 5.653], [10.074, 5.502, 16.94], [6.113, 2.336, 18.706], [0.82, 1.389, 15.658], [3.724, 9.198, 21.107], [4.841, 7.449, 21.396], [6.206, 0.446, 22.868], [1.794, 9.176, 17.665], [3.722, 5.703, 21.108], [4.839, 0.448, 21.393], [8.198, 9.761, 18.207], [4.862, 5.778, 16.985], [7.505, 9.192, 22.497], [3.724, 2.2, 21.106], [10.37, 7.385, 19.239], [8.974, 5.695, 21.108], [6.25, 2.192, 20.91], [8.649, 0.442, 22.919], [6.889, 7.752, 15.509], [6.279, 5.665, 18.702], [2.256, 9.196, 22.501], [0.798, 5.599, 18.787], [3.4, 3.95, 22.92], [6.995, 2.119, 13.614], [7.442, 3.948, 18.993], [8.649, 3.941, 22.918], [4.839, 3.951, 21.394], [8.654, 7.444, 22.925], [7.501, 2.192, 22.494], [3.351, 10.234, 16.75], [10.168, 0.179, 16.72], [2.194, 3.938, 18.71], [2.254, 2.198, 22.496], [1.504, 7.495, 16.264], [0.958, 3.949, 22.87], [8.976, 9.192, 21.107], [10.387, 9.29, 18.394], [4.886, 2.568, 17.164], [10.093, 7.444, 21.399], [10.089, 3.944, 21.394], [1.005, 9.187, 20.917], [7.504, 5.693, 22.497], [7.454, 5.259, 16.916], [6.344, 9.025, 18.823], [3.405, 7.451, 22.927], [1.031, 2.245, 18.763], [7.498, 7.324, 18.324], [4.924, 4.056, 19.222], [5.429, 0.431, 19.169], [6.252, 9.19, 20.913], [6.212, 7.444, 22.87], [3.63, 4.099, 17.267], [2.229, 6.277, 17.611], [6.208, 3.947, 22.868], [2.253, 5.699, 22.5], [2.322, 1.332, 17.507], [1.0, 2.192, 20.912], [5.009, 8.984, 17.26], [8.784, 3.786, 17.432], [6.252, 5.694, 20.912], [8.964, 3.898, 15.193], [1.002, 5.692, 20.914], [10.134, 3.923, 19.213], [0.093, 2.747, 17.046], [3.4, 0.45, 22.918], [8.973, 2.191, 21.104], [10.044, 1.625, 14.284], [0.962, 7.443, 22.875], [0.958, 0.448, 22.869], [10.43, 0.581, 19.315], [5.033, 7.485, 15.892], [1.264, 6.121, 14.939], [10.09, 0.443, 21.395], [3.902, 9.85, 13.52], [4.595, 2.176, 11.411], [8.407, 6.988, 16.484], [7.346, 2.022, 10.819], [4.788, 7.871, 13.705], [5.208, 7.38, 19.355], [8.409, 0.397, 16.862], [10.26, 5.171, 14.995], [8.677, 2.641, 14.003], [7.659, 0.084, 15.395], [9.12, 6.502, 14.377], [4.813, 0.112, 15.165], [10.054, 8.118, 16.619], [2.64, 3.784, 15.586], [2.604, 2.915, 12.92], [6.391, 0.578, 14.434], [3.175, 8.371, 15.571], [2.281, 0.136, 15.052], [6.115, 1.657, 11.999], [2.406, 4.35, 13.925], [7.794, 1.958, 17.471]]}, "structure_after_r2SCAN": {"cell_angstrom": [10.5, 10.5, 28.0], "elements": "Si O O Si O O Si O O O O O O O O O O O Si Si O Si O O O O Si Si O O Si O O Si Si O Si O Si Si O O O O Si Si O O O O O O O Si Si O O O Si Si Si O O Si O O O Si O O O Si O Hf Hf O Hf O O O Hf O O Hf O O O O O O Hf Hf Hf O O O O Hf O Hf Hf O O Hf Hf O O Hf O Hf Hf O Hf O Hf O Hf O O O O O Hf O O Hf O O O Hf O O O O O O O O O O O Hf O Hf Sn O Sn O O O Al Al Al O O O O O O Al O O Al Al O", "tags": "110110010111001001101111011001000100010100000111100100100011011010001010111222122112212221121211222211121221122221121111221122121121211221221112111111111111111111111", "positions_angstrom": [[3.128, 8.174, 10.128], [3.637, 6.793, 9.486], [6.627, 9.704, 5.217], [8.944, 2.054, 11.065], [7.537, 6.551, 12.076], [6.718, 4.893, 7.411], [4.509, 2.993, 8.124], [5.895, 2.912, 8.883], [7.6, 8.615, 7.508], [10.35, 9.79, 10.26], [5.245, 6.017, 11.377], [7.811, 9.51, 10.168], [5.556, 5.339, 5.073], [1.045, 4.351, 5.734], [3.88, 9.528, 9.584], [8.348, 3.036, 8.074], [1.243, 9.675, 5.348], [7.33, 4.806, 10.006], [10.446, 4.553, 11.85], [0.204, 8.68, 6.124], [3.443, 8.0, 11.724], [9.051, 9.747, 11.222], [3.019, 0.454, 12.181], [9.967, 6.086, 11.736], [4.457, 6.346, 7.193], [9.014, 0.682, 11.963], [4.416, 6.874, 12.477], [7.862, 9.688, 6.294], [9.864, 2.401, 6.037], [0.759, 4.268, 10.498], [4.021, 10.445, 8.233], [7.293, 3.114, 5.626], [2.915, 6.08, 5.1], [0.939, 2.857, 9.682], [3.371, 5.82, 8.256], [4.822, 3.277, 6.544], [7.117, 3.914, 8.654], [9.273, 3.371, 12.053], [1.555, 5.878, 5.99], [6.722, 6.126, 10.744], [3.652, 4.265, 8.673], [3.831, 10.454, 5.113], [1.917, 5.953, 7.571], [3.85, 1.557, 8.323], [6.113, 4.17, 6.072], [3.142, 2.047, 11.733], [6.709, 7.253, 9.581], [0.703, 4.524, 13.275], [5.933, 0.286, 12.643], [1.891, 1.73, 5.966], [5.171, 9.845, 7.252], [2.179, 2.129, 10.391], [8.015, 0.734, 6.782], [0.844, 2.901, 6.47], [8.972, 7.007, 12.631], [9.223, 9.119, 5.616], [2.683, 10.059, 7.398], [0.941, 3.118, 8.084], [0.166, 8.554, 9.272], [7.838, 8.275, 9.079], [2.395, 0.167, 5.911], [3.716, 5.807, 13.434], [9.172, 8.587, 12.351], [8.362, 2.306, 6.603], [1.552, 8.035, 9.86], [4.749, 7.971, 5.194], [0.517, 7.113, 5.732], [4.431, 6.442, 5.579], [9.33, 7.6, 9.304], [0.293, 8.938, 7.731], [10.077, 2.023, 9.946], [5.069, 9.499, 5.653], [10.278, 5.744, 16.65], [6.327, 2.611, 18.331], [1.283, 1.892, 15.281], [3.933, 9.498, 20.726], [5.05, 7.75, 21.015], [6.415, 0.747, 22.487], [2.175, 9.414, 17.275], [3.932, 6.003, 20.726], [5.048, 0.748, 21.012], [8.461, 9.975, 17.641], [5.101, 6.03, 16.593], [7.714, 9.492, 22.115], [3.933, 2.5, 20.724], [10.638, 7.707, 18.842], [9.183, 5.996, 20.726], [6.46, 2.492, 20.528], [8.858, 0.742, 22.537], [7.237, 8.19, 15.356], [6.494, 5.95, 18.348], [2.465, 9.497, 22.119], [1.047, 5.91, 18.409], [3.609, 4.25, 22.538], [7.066, 2.449, 13.307], [7.616, 4.228, 18.678], [8.858, 4.241, 22.536], [5.048, 4.251, 21.012], [8.863, 7.744, 22.543], [7.71, 2.492, 22.113], [3.736, 10.604, 16.638], [10.583, 0.498, 16.339], [2.408, 4.27, 18.374], [2.462, 2.499, 22.114], [1.836, 7.779, 15.802], [1.166, 4.249, 22.488], [9.185, 9.492, 20.726], [10.77, 9.608, 17.97], [5.152, 2.882, 16.751], [10.302, 7.744, 21.018], [10.298, 4.244, 21.013], [1.214, 9.487, 20.535], [7.713, 5.993, 22.115], [7.704, 5.586, 16.627], [6.611, 9.277, 18.441], [3.614, 7.751, 22.545], [1.272, 2.538, 18.448], [7.794, 7.581, 18.113], [5.1, 4.341, 18.825], [5.585, 0.689, 18.697], [6.461, 9.49, 20.531], [6.421, 7.744, 22.489], [3.86, 4.379, 16.963], [2.478, 6.587, 17.201], [6.416, 4.247, 22.487], [2.462, 5.999, 22.118], [2.719, 1.63, 17.456], [1.21, 2.492, 20.53], [5.206, 9.123, 16.963], [8.999, 4.054, 17.165], [6.461, 5.994, 20.53], [9.138, 3.986, 14.998], [1.211, 5.993, 20.533], [10.355, 4.251, 18.878], [0.311, 2.988, 16.766], [3.609, 0.75, 22.537], [9.182, 2.491, 20.723], [10.515, 1.955, 13.916], [1.171, 7.743, 22.494], [1.167, 0.749, 22.488], [10.628, 0.862, 18.935], [5.381, 7.72, 15.507], [1.46, 6.235, 14.68], [10.299, 0.743, 21.013], [4.152, 10.028, 13.471], [4.651, 2.38, 11.298], [8.728, 7.298, 16.279], [7.441, 2.096, 10.595], [5.268, 7.971, 13.392], [5.448, 7.66, 18.988], [8.838, 0.775, 16.52], [10.39, 5.322, 14.762], [8.823, 2.546, 13.975], [8.182, 0.982, 14.927], [9.256, 6.634, 14.196], [5.248, 0.311, 15.059], [10.422, 8.372, 16.21], [2.604, 3.822, 15.43], [2.718, 3.053, 12.91], [6.63, 0.938, 14.187], [3.499, 8.652, 14.987], [2.745, 0.548, 14.946], [6.202, 1.891, 11.793], [2.485, 4.598, 13.803], [8.063, 2.191, 17.281]]}, "run_times": ["melt and quench of 2 cells with the learned potential PET-MAD, 64 runs (165 atoms): 2,051 to 6,573 s each on 4 vCPUs (AMD EPYC, Intel Xeon).", "r²SCAN relaxation, 127 runs (165 atoms): 98 to 1,062 s each on 16 vCPUs (AMD EPYC, Intel Xeon).", "HSE06 single point, 3 runs (165 atoms): 389 to 684 s each on 16 vCPUs (AMD EPYC)."]}